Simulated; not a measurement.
{"formula": "HfTi3O8", "space_group": "P-1", "property": "core-level shift in X-ray photoemission", "of": {"line": "Hf 4f", "reference": "hafnium, in space group 194"}, "method": {"name": "r²SCAN without spin–orbit coupling, with a core electron taken out of one atom in a supercell of 96 atoms, and the valence electrons relaxed (ΔSCF). Our own script subtracts the reference crystal's result", "program": "VASP 6.6.1, with our DFT code and pydefect 0.10.1 for a charged supercell's images", "known_error": "In our tests on 16 lines of oxides with a gap, 11 shifts were 0.4 to 1.5 eV above the measured ones, by 1.1 on average, and the others, which were Ti's and those of the narrow-gap Bi₂O₂Se, were up to 0.8 below them."}, "notes": ["The hole leaves the supercell charged. The screening part includes a correction of +0.34 eV for its periodic images, with the electrons' permittivity of 5.8 to 6.5 that our DFT code gives in r²SCAN.", "Counted from the valence band's top, as the known error's measurements of such crystals are too, a shift tells as much of that top as of the atom's charge. Counted from the Fermi level, as most spectra are, the line would lie higher by up to that top's real distance from the conduction band. The top is r²SCAN's, whose error differs between kinds of state, so a small shift between two crystals with unlike tops may be the functional's.", "A positive shift is a higher binding energy than the reference's. The initial-state part is from the level's depth in the ground state, and the screening part is positive where the hole is screened less well than in the reference. Satellites, vibrations and surfaces are left out.", "The level's depth is from the crystal's own cell, and the screening part from two runs of the supercell with the same settings, with the hole and without. There the hole's atom is a species of its own, and the others may have softer PAW files.", "The reference was calculated at its measured structure.", "The remaining notes are on the crystal's structure and ground state.", "The gap in r²SCAN is typically 20 to 30% too narrow, by our tests."], "structure": {"cell": {"a": 4.891, "b": 5.16, "c": 9.853, "alpha": 91.16, "beta": 90.99, "gamma": 99.23}, "sites": [["Hf", "2i", 0.2148, 0.2923, 0.228], ["Ti", "2i", 0.2172, 0.2761, 0.7245], ["Ti", "2i", 0.2349, 0.7904, 0.5234], ["Ti", "2i", 0.2372, 0.7901, 0.0265], ["O", "2i", 0.0377, 0.0412, 0.3764], ["O", "2i", 0.0461, 0.0427, 0.8702], ["O", "2i", 0.0598, 0.5562, 0.3781], ["O", "2i", 0.0687, 0.5327, 0.881], ["O", "2i", 0.4231, 0.6312, 0.6524], ["O", "2i", 0.4411, 0.1368, 0.5934], ["O", "2i", 0.4409, 0.6567, 0.1605], ["O", "2i", 0.4441, 0.1448, 0.0863]], "relaxed_in": "r²SCAN", "starting_structure": "an ordered model of a disordered alloy, made by putting other elements into a structure from the Materials Project or the Crystallography Open Database and relaxing it with the learned potential PET-OMat"}, "values": {"binding_energy_from_the_valence_band_top_eV": 13.8, "binding_energy_shift_eV": -0.4, "initial_state_part_eV": -2.12, "screening_part_eV": 1.72, "counted_from": "the valence band's top", "reference_counted_from": "the Fermi level"}, "ground_state": {"method": "r²SCAN", "program": "our DFT code", "energy_above_hull_meV_per_atom": 50, "magnetic_order": "none"}, "run_times": {"this_property": ["Our DFT code, r²SCAN DFPT permittivity and Born charges with their ground state (24 atoms, 80 k-points, further k-points of its own for the field's response): 34 s on 16 vCPUs (AMD EPYC).", "pydefect, image-charge correction: 1 s on 4 vCPUs (Intel Xeon).", "Its runs, timed or not, include those on its reference."]}}